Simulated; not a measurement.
{"formula": "BaLaMnSe4", "space_group": "Cmcm", "property": "magnetic ground state among collinear orders", "method": {"name": "r²SCAN+rVV10", "program": "dft", "known_error": "On metals of V to Ni other than oxides and halides in our tests, it told rightly whether a magnet has a net moment or is an antiferromagnet in 82 of 96, made strong magnets' net moments 14% too large on average, and gave moments to 13 of 22 that have no magnetic order. Its competing phases and elements may have used any of our builds. Put on one zero, their energies agreed within 0.13 meV per atom in nine of ten, but about one magnetic run in fifty ended in another state."}, "notes": ["The moments are spins alone, and a site's is that within a sphere whose radius is about 0.4 of its atom's shortest bond.", "A label such as Se2 counts that element's sites, in the structure's order.", "The polarisation is averaged over about 0.1 eV.", "Without a U, r²SCAN+rVV10 can turn an insulating sulfide or selenide with moments into a metal, as r²SCAN did GaV₄S₈ in our tests, though most such metals had no gap in HSE06 either.", "r²SCAN+rVV10 can give a metal moments that are too large, or that the real one lacks, and can choose the wrong order."], "caution": "Some of these results are doubtful; see the notes after them.", "structure": {"cell": {"a": 6.85, "b": 15.811, "c": 6.919}, "sites": [["Ba", "4c", 0, 0.1076, 0.25], ["La", "4c", 0, 0.3828, 0.25], ["Mn", "4c", 0, 0.752, 0.25], ["Se", "4c", 0, 0.571, 0.25], ["Se", "4c", 0, 0.9118, 0.25], ["Se", "8d", 0.25, 0.25, 0]], "relaxed_in": "r²SCAN+rVV10", "starting_structure": "a calculated one from the Alexandria database"}, "values": {"magnetic_order": "ferromagnetic", "kind_of_order_is_decided_in_this_method": true, "net_moment_μB_per_formula_unit": 4.0, "magnetisation_T": 0.25, "site_moments_μB": {"Mn": 3.73, "Se2": -0.05}, "spin_polarisation_at_fermi_level_percent": 100, "whole_band_gap_of_the_insulating_spin_eV": 0.87, "list_of_orders": [{"order": "parallel spins", "energy_meV_per_magnetic_atom": 0}, {"order": "spins opposed in none of the Mn–Mn pairs at 4.87 Å and all at 8.57 Å", "energy_meV_per_magnetic_atom": 6.6}, {"order": "spins opposed in 1/4 of the Mn–Mn pairs at 4.87 Å and 1/4 at 8.57 Å", "energy_meV_per_magnetic_atom": 38}, {"order": "spins opposed in half of the Mn–Mn pairs at 4.87 Å and all at 8.57 Å", "energy_meV_per_magnetic_atom": 69}, {"order": "spins opposed in all of the Mn–Mn pairs at 4.87 Å and none at 8.57 Å", "energy_meV_per_magnetic_atom": 259}]}, "ground_state": {"method": "r²SCAN+rVV10", "program": "dft", "energy_above_hull_meV_per_atom": 112}, "notes_on_the_results": {"notes": ["By their coarse meshes of k-points, the list's energies can be several meV off.", "The pairs that Se bridges at over 140° are Mn–Se–Mn at 4.87 Å (180°).", "This is the lowest state found from nine collinear starts. The list's distances and energies, per Mn, are from rougher runs with fewer k-points, on the structure relaxed from parallel spins. With the full k-points, and relaxed only where that promised a gain, the best other state lies 9.8 meV per Mn higher. The list leaves out further states, from +69 up.", "It is a half-metal, with its gap in the minority spin."]}}